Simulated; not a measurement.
{"formula": "PtCu7Zn4", "space_group": "P-1", "property": "Bader charges", "method": {"name": "r²SCAN, with Bader's analysis of the density", "program": "our DFT code", "known_error": "In our tests on over 100 crystals, our DFT code's and VASP's mean charges of an element differed by 0.01 e in the median, and by about 0.3 e at most, in perchlorates, where our DFT code's match a calculation with all the electrons."}, "notes": ["Sites are numbered by element in the order of the structure's list, and are given only where an element's atoms differ by 0.05 e or more.", "A Bader charge is not an oxidation state: in a salt it's usually smaller, and in an alloy it also counts how the atoms share the space.", "Our own script averages the atoms' charges, and gives any maximum of the density on a bond between two like atoms of a non-metal or metalloid to those atoms.", "Electrons between the atoms, as in an electride, count as an atom's unless the density has a maximum there.", "The values leave out spin–orbit coupling."], "values": {"mean_charges_e": {"Pt": -0.83, "Cu": 0.0, "Zn": 0.21}, "charges_of_unlike_sites_e": {"Cu1": 0.05, "Cu2": -0.05, "Cu3": -0.05, "Cu4": 0.06, "Zn1": 0.18, "Zn2": 0.25}, "mean_basin_volumes_Å3": {"Pt": 18.2, "Cu": 11.9, "Zn": 12.1}}, "structure": {"cell": {"a": 4.515, "b": 5.217, "c": 6.887, "alpha": 101.2, "beta": 109.27, "gamma": 89.85}, "sites": [["Pt", "1a", 0, 0, 0], ["Cu", "1c", 0, 0.5, 0], ["Cu", "2i", 0.1713, 0.9138, 0.6641], ["Cu", "2i", 0.3346, 0.3377, 0.3375], ["Cu", "2i", 0.4986, 0.254, 0.0016], ["Zn", "2i", 0.1724, 0.4217, 0.6726], ["Zn", "2i", 0.3294, 0.8358, 0.3319]], "relaxed_in": "r²SCAN", "starting_structure": "a calculated one from the Alexandria database"}, "ground_state": {"method": "r²SCAN", "program": "our DFT code", "energy_above_hull_meV_per_atom": 52, "magnetic_order": "none"}, "run_times": {"this_property": ["Our DFT code, r²SCAN single point with Bader charges (12 atoms, 630 k-points): 32 s on 16 vCPUs (AMD EPYC)."]}}